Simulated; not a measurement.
{"material": "YAl₀.₅Sc₀.₅O₃/KTaO₃ on SrTiO₃(001)", "family": "junctions of perovskite oxides", "design": {"substrate": "SrTiO3", "face": "001", "first": "YAl0.5Sc0.5O3", "second": "KTaO3"}, "junction": "YAl₀.₅Sc₀.₅O₃/KTaO₃ on SrTiO₃(001)", "structure": "perovskite", "substrate": "SrTiO₃", "face": "(001)", "method": {"program": "dft", "version": "0.2.0 for most permittivities and relaxations of superlattices", "settings": "PAW at 520 eV. Each layer is relaxed in r²SCAN as a strained bulk crystal. Its band edges are those of a dielectric-dependent hybrid, which is PBE0 with its share of exact exchange set once to the inverse of the layer's electronic permittivity in r²SCAN. r²SCAN adds the shifts from a finer k-mesh and from spin–orbit coupling. The potentials at the atoms of an r²SCAN superlattice line up the two layers, whose middles are held while the interfaces relax, and the barriers are the mean of its two interfaces'."}, "check_against_measurements": {"summary": "The barrier for holes was compared with five measured junctions (Schafranek et al., 2011; Treske et al., 2015; Baniecki et al., 2017; Kim et al., 2019; Hoffmann et al., 2026), which are too few for a verdict. Two of the five are photoemission values that their authors think 0.3 and 0.4 eV too small, and two more junctions were left out since laboratories disagree. Its mean error was 0.58 eV in a value, more than the measured values' mean size of 0.34 eV, and 0.43 eV in a change between two junctions, which beats predicting no change (0.73 eV) only through one of the five. Two barriers calculated as 1.1 eV were measured as 0.16 and 0.30 eV, and one calculated as −0.54 eV as 0.15 eV. HSE06, which hadn't been chosen beforehand, did better on the same five, with 0.37 eV in a value and 0.16 eV in a change. The barrier for electrons did worse than predicting no change, with a mean error of 1.2 eV on six junctions, whose values were derived from valence offsets and gaps, or from tunnelling fits that their authors call underestimates (Kim et al., 2017 and 2019; Cho et al., 2021). Alloys and the gaps are unchecked.", "properties": {"barrier for holes": {"bar": "missed, with too few cases, an error in a change of 0.43 eV, against a bar of 0.35 and 0.73 for predicting no change, and an error in a value of 0.58 eV, against a bar of 0.17", "least_change_taken_as_resolved": "0.75 eV"}}, "failed": {"barrier for electrons": "an error in a change of 0.83 eV, against a bar of 0.13 and 0.27 for predicting no change"}}, "warnings": "An alloy is one small ordered cell, the interfaces are undoped, and the atoms don't vibrate. Whether a layer could be grown, or would relax its strain, separate or take another structure, is untested. Each bulk layer keeps a centre of inversion, so a ferroelectric is calculated unpolarised. The superlattice's free planes can polarise. In five junctions with a titanate, barring their moves in the plane changed the r²SCAN line-up by up to 0.05 eV. Relaxed in the DFT code's r²SCAN, eleven alloys' lattice constants lay from 0.1% below to 0.8% above the interpolated ones, so an alloy's strains can be out by that much. Two B cations in equal amounts are in rock-salt order, whose gap may be far from a random alloy's. The layers share an AO plane at one interface and a BO₂ plane at the other, and the barriers are the mean of the two. Those planes leave no charge even where the cations' valences differ, so any electron gas is left out.", "definitions": "The barrier for electrons is the second layer's conduction edge less the first's, and that for holes is the first's valence edge less the second's. Of the four methods, the last is the result, and the only one that the check against measurements speaks of. The substrate only sets the lattice in the plane. Strain is positive under tension, against a lattice that in an alloy is interpolated linearly between calculated ones.", "barriers_from_the_first_layer_into_the_second_eV": {"r²SCAN": {"electrons": -2.51, "holes": 0.316}, "HSE06": {"electrons": -2.708, "holes": 0.27}, "dielectric-dependent hybrid": {"electrons": -2.817, "holes": 0.056}, "that hybrid with spin–orbit coupling": {"electrons": -2.961, "holes": 0.059}}, "calculated_alignment": "between straddling and staggered, as one barrier is under 0.1 eV", "layers": [{"material": "YAl₀.₅Sc₀.₅O₃", "is_an_ordered_model_of_an_alloy": true, "strains_along_the_cell_vectors_in_the_plane_percent": [2.16, 2.16], "principal_strains_in_the_plane_percent": [2.16, 2.16], "strain_along_the_growth_percent": -1.63, "mean_bonds_A": {"Al–O": 1.94, "Sc–O": 2.101}, "mean_B_O_B_angles_degrees": {"in the plane": 146.8, "across the plane": 142.6}, "electronic_permittivity_r2scan": 4.14, "share_of_exact_exchange": 0.242, "orbitals_of_the_edges_r2scan": {"valence": {"O 2p": 0.985, "Y 4d": 0.009}, "conduction": {"O 2s": 0.02, "O 2p": 0.062, "Al 3p": 0.012, "Sc 3d": 0.519, "Y 4d": 0.385}}, "gap_eV": {"r²SCAN": 4.874, "HSE06": 6.078, "dielectric-dependent hybrid": 6.76, "that hybrid with spin–orbit coupling": 6.756}, "structure_before_relaxing_A": {"symbols": ["O", "O", "O", "O", "O", "O", "O", "O", "O", "O", "O", "O", "Al", "Sc", "Sc", "Al", "Y", "Y", "Y", "Y"], "cell": [[5.524, 0.0, 0.0], [0.0, 5.524, 0.0], [0.0, 0.0, 7.549405]], "positions": [[1.2429, 1.5191, -0.188727], [4.0049, 1.2429, 0.188727], [1.5191, 4.2811, -0.188727], [4.2811, 4.0049, 0.188727], [0.276213, 0.0, 1.887351], [2.485787, 2.762, 1.887351], [1.2429, 1.5191, 3.963429], [4.0049, 1.2429, 3.585976], [1.5191, 4.2811, 3.963429], [4.2811, 4.0049, 3.585976], [-0.276213, 0.0, 5.662054], [3.038213, 2.762, 5.662054], [0.0, 0.0, 0.0], [2.762, 2.762, 0.0], [0.0, 0.0, 3.774702], [2.762, 2.762, 3.774702], [2.762, 0.0, 1.887351], [0.0, 2.762, 1.887351], [2.762, 0.0, 5.662054], [0.0, 2.762, 5.662054]]}, "structure_after_relaxing_A": {"symbols": ["O", "O", "O", "O", "O", "O", "O", "O", "O", "O", "O", "O", "Al", "Sc", "Sc", "Al", "Y", "Y", "Y", "Y"], "cell": [[5.524, 0.0, 0.0], [0.0, 5.524, 0.0], [-9.2e-05, 0.0, 7.52256]], "positions": [[1.029087, 1.62513, 7.10275], [3.92652, 1.04329, 0.410612], [1.597388, 4.48071, 7.111947], [4.494821, 3.89887, 0.41981], [0.596845, 0.217554, 1.788848], [2.165109, 2.979554, 1.972431], [1.164474, 1.71871, 4.171892], [3.791133, 1.13687, 3.34147], [1.732775, 4.38713, 4.181089], [4.359434, 3.80529, 3.350667], [4.927063, -0.217554, 5.733711], [3.358799, 2.544446, 5.550128], [0.0, -0.0, -0.0], [2.762, 2.762, -0.0], [-4.6e-05, -0.0, 3.76128], [2.761954, 2.762, 3.76128], [2.816941, -0.30948, 1.892931], [-0.054987, 2.45252, 1.868349], [2.706967, 0.30948, 5.629629], [0.054895, 3.07148, 5.654211]]}}, {"material": "KTaO₃", "is_an_ordered_model_of_an_alloy": false, "strains_along_the_cell_vectors_in_the_plane_percent": [-2.11, -2.11], "principal_strains_in_the_plane_percent": [-2.11, -2.11], "strain_along_the_growth_percent": 0.8, "mean_bonds_A": {"Ta–O": 1.972}, "mean_B_O_B_angles_degrees": {"in the plane": 179.8, "across the plane": 180.0}, "electronic_permittivity_r2scan": 4.86, "share_of_exact_exchange": 0.206, "orbitals_of_the_edges_r2scan": {"valence": {"O 2p": 0.999}, "conduction": {"Ta 5d": 1.0}}, "gap_eV": {"r²SCAN": 2.68, "HSE06": 3.64, "dielectric-dependent hybrid": 3.999, "that hybrid with spin–orbit coupling": 3.854}, "structure_before_relaxing_A": {"symbols": ["O", "O", "O", "O", "O", "O", "O", "O", "O", "O", "O", "O", "Ta", "Ta", "Ta", "Ta", "K", "K", "K", "K"], "cell": [[5.524, 0.0, 0.0], [0.0, 5.524, 0.0], [0.0, 0.0, 8.082705]], "positions": [[1.2429, 1.5191, -0.202078], [4.0049, 1.2429, 0.202078], [1.5191, 4.2811, -0.202078], [4.2811, 4.0049, 0.202078], [0.276186, 0.0, 2.020676], [2.485814, 2.762, 2.020676], [1.2429, 1.5191, 4.24343], [4.0049, 1.2429, 3.839274], [1.5191, 4.2811, 4.24343], [4.2811, 4.0049, 3.839274], [-0.276186, 0.0, 6.062029], [3.038186, 2.762, 6.062029], [0.0, 0.0, 0.0], [2.762, 2.762, 0.0], [0.0, 0.0, 4.041352], [2.762, 2.762, 4.041352], [2.762, 0.0, 2.020676], [0.0, 2.762, 2.020676], [2.762, 0.0, 6.062029], [0.0, 2.762, 6.062029]]}, "structure_after_relaxing_A": {"symbols": ["O", "O", "O", "O", "O", "O", "O", "O", "O", "O", "O", "O", "Ta", "Ta", "Ta", "Ta", "K", "K", "K", "K"], "cell": [[5.524, 0.0, 0.0], [0.0, 5.524, 0.0], [0.0, 0.0, 8.043456]], "positions": [[1.378832, 1.383162, 8.042561], [4.140832, 1.378838, 0.000896], [1.383168, 4.145162, 8.042561], [4.145168, 4.140838, 0.000896], [0.00083, 0.000186, 2.010864], [2.76117, 2.762186, 2.010864], [1.378832, 1.383162, 4.022624], [4.140832, 1.378838, 4.020832], [1.383168, 4.145162, 4.022624], [4.145168, 4.140838, 4.020832], [5.52317, -0.000186, 6.032592], [2.76283, 2.761814, 6.032592], [0.0, 0.0, -0.0], [2.762, 2.762, -0.0], [0.0, 0.0, 4.021728], [2.762, 2.762, 4.021728], [2.761977, -3e-06, 2.010864], [2.3e-05, 2.761997, 2.010864], [2.762023, 3e-06, 6.032592], [-2.3e-05, 2.762003, 6.032592]]}}], "superlattice": {"thicknesses_A": {"KTaO₃": 22.1, "YAl₀.₅Sc₀.₅O₃": 24.4}, "atoms_held": [1, 3, 6, 8, 11, 14, 17, 20, 23, 26, 29, 31, 34, 36, 39, 42, 45, 48, 51, 53, 56, 59, 63, 66, 70, 73, 76, 79, 82, 85, 89, 92, 95, 98, 102, 105, 108, 111, 115, 118], "structure_before_relaxing_A": {"symbols": ["O", "O", "O", "O", "O", "O", "O", "O", "O", "O", "O", "O", "O", "O", "O", "O", "O", "O", "O", "O", "O", "O", "O", "O", "O", "O", "O", "O", "O", "O", "O", "O", "O", "Ta", "Ta", "Ta", "Ta", "Ta", "Ta", "Ta", "Ta", "Ta", "Ta", "Ta", "K", "K", "K", "K", "K", "K", "K", "K", "K", "K", "K", "O", "O", "O", "O", "O", "O", "O", "O", "O", "O", "O", "O", "O", "O", "O", "O", "O", "O", "O", "O", "O", "O", "O", "O", "O", "O", "O", "O", "O", "O", "O", "O", "O", "O", "O", "O", "O", "O", "O", "Al", "Al", "Al", "Sc", "Sc", "Sc", "Sc", "Sc", "Sc", "Sc", "Al", "Al", "Al", "Y", "Y", "Y", "Y", "Y", "Y", "Y", "Y", "Y", "Y", "Y", "Y", "Y"], "cell": [[5.524, 0.0, 0.0], [0.0, 5.524, 0.0], [-0.000299, 0.0, 46.567824]], "positions": [[1.378533, 1.383162, 46.566929], [1.378832, 1.383162, 8.042561], [1.378832, 1.383162, 16.086017], [4.140832, 1.378838, 8.044352], [4.140832, 1.378838, 16.087808], [1.382869, 4.145162, 46.566929], [1.383168, 4.145162, 8.042561], [1.383168, 4.145162, 16.086017], [4.145168, 4.140838, 8.044352], [4.145168, 4.140838, 16.087808], [0.00083, 0.000186, 2.010864], [0.00083, 0.000186, 10.05432], [0.00083, 0.000186, 18.097776], [2.76117, 2.762186, 2.010864], [2.76117, 2.762186, 10.05432], [2.76117, 2.762186, 18.097776], [1.378832, 1.383162, 4.022624], [1.378832, 1.383162, 12.06608], [1.378832, 1.383162, 20.109536], [4.140832, 1.378838, 4.020832], [4.140832, 1.378838, 12.064288], [4.140832, 1.378838, 20.107744], [1.383168, 4.145162, 4.022624], [1.383168, 4.145162, 12.06608], [1.383168, 4.145162, 20.109536], [4.145168, 4.140838, 4.020832], [4.145168, 4.140838, 12.064288], [4.145168, 4.140838, 20.107744], [5.52317, 5.523814, 6.032592], [5.52317, 5.523814, 14.076048], [2.76283, 2.761814, 6.032592], [2.76283, 2.761814, 14.076048], [2.76283, 2.761814, 22.119504], [0.0, 0.0, -0.0], [0.0, 0.0, 8.043456], [0.0, 0.0, 16.086912], [2.762, 2.762, 8.043456], [2.762, 2.762, 16.086912], [0.0, 0.0, 4.021728], [0.0, 0.0, 12.065184], [0.0, 0.0, 20.10864], [2.762, 2.762, 4.021728], [2.762, 2.762, 12.065184], [2.762, 2.762, 20.10864], [2.761977, 5.523997, 2.010864], [2.761977, 5.523997, 10.05432], [2.761977, 5.523997, 18.097776], [2.3e-05, 2.761997, 2.010864], [2.3e-05, 2.761997, 10.05432], [2.3e-05, 2.761997, 18.097776], [2.762023, 3e-06, 6.032592], [2.762023, 3e-06, 14.076048], [-2.3e-05, 2.762003, 6.032592], [-2.3e-05, 2.762003, 14.076048], [-2.3e-05, 2.762003, 22.119504], [1.029156, 1.62513, 23.580334], [1.029064, 1.62513, 31.102894], [1.028972, 1.62513, 38.625454], [3.926497, 1.04329, 24.410756], [3.926405, 1.04329, 31.933316], [3.926313, 1.04329, 39.455876], [3.92652, 1.04329, 0.410612], [1.597457, 4.48071, 23.589531], [1.597365, 4.48071, 31.112091], [1.597273, 4.48071, 38.634651], [4.494798, 3.89887, 24.419954], [4.494706, 3.89887, 31.942514], [4.494614, 3.89887, 39.465074], [4.494821, 3.89887, 0.41981], [0.596822, 0.217554, 25.788992], [0.59673, 0.217554, 33.311552], [0.596638, 0.217554, 40.834112], [2.165086, 2.979554, 25.972575], [2.164994, 2.979554, 33.495135], [2.164902, 2.979554, 41.017695], [1.164451, 1.71871, 28.172036], [1.164359, 1.71871, 35.694596], [1.164267, 1.71871, 43.217156], [3.79111, 1.13687, 27.341614], [3.791018, 1.13687, 34.864174], [3.790926, 1.13687, 42.386734], [1.732752, 4.38713, 28.181233], [1.73266, 4.38713, 35.703793], [1.732568, 4.38713, 43.226353], [4.359411, 3.80529, 27.350811], [4.359319, 3.80529, 34.873371], [4.359227, 3.80529, 42.395931], [4.927132, 5.306446, 22.211295], [4.92704, 5.306446, 29.733855], [4.926948, 5.306446, 37.256415], [4.926856, 5.306446, 44.778975], [3.358776, 2.544446, 29.550272], [3.358684, 2.544446, 37.072832], [3.358592, 2.544446, 44.595392], [-2.3e-05, 0.0, 24.000144], [-0.000115, 0.0, 31.522704], [-0.000207, 0.0, 39.045264], [2.761977, 2.762, 24.000144], [2.761885, 2.762, 31.522704], [2.761793, 2.762, 39.045264], [2.762, 2.762, 0.0], [-6.9e-05, 0.0, 27.761424], [-0.000161, 0.0, 35.283984], [-0.000253, 0.0, 42.806544], [2.761931, 2.762, 27.761424], [2.761839, 2.762, 35.283984], [2.761747, 2.762, 42.806544], [2.816918, 5.21452, 25.893075], [2.816826, 5.21452, 33.415635], [2.816734, 5.21452, 40.938195], [5.46899, 2.45252, 25.868493], [5.468898, 2.45252, 33.391053], [5.468806, 2.45252, 40.913613], [2.707036, 0.30948, 22.107213], [2.706944, 0.30948, 29.629773], [2.706852, 0.30948, 37.152333], [2.70676, 0.30948, 44.674893], [0.054872, 3.07148, 29.654355], [0.05478, 3.07148, 37.176915], [0.054688, 3.07148, 44.699475]]}, "structure_after_relaxing_A": {"symbols": ["O", "O", "O", "O", "O", "O", "O", "O", "O", "O", "O", "O", "O", "O", "O", "O", "O", "O", "O", "O", "O", "O", "O", "O", "O", "O", "O", "O", "O", "O", "O", "O", "O", "Ta", "Ta", "Ta", "Ta", "Ta", "Ta", "Ta", "Ta", "Ta", "Ta", "Ta", "K", "K", "K", "K", "K", "K", "K", "K", "K", "K", "K", "O", "O", "O", "O", "O", "O", "O", "O", "O", "O", "O", "O", "O", "O", "O", "O", "O", "O", "O", "O", "O", "O", "O", "O", "O", "O", "O", "O", "O", "O", "O", "O", "O", "O", "O", "O", "O", "O", "O", "Al", "Al", "Al", "Sc", "Sc", "Sc", "Sc", "Sc", "Sc", "Sc", "Al", "Al", "Al", "Y", "Y", "Y", "Y", "Y", "Y", "Y", "Y", "Y", "Y", "Y", "Y", "Y"], "cell": [[5.524, 0.0, 0.0], [0.0, 5.524, 0.0], [-0.000299, 0.0, 46.567824]], "positions": [[1.084587, 1.557473, 46.099546], [1.378832, 1.383162, 8.042561], [1.380785, 1.372275, 16.059267], [4.140832, 1.378838, 8.044352], [4.140222, 1.382582, 16.115684], [1.562509, 4.427525, 46.089261], [1.383168, 4.145162, 8.042561], [1.368432, 4.131524, 16.052039], [4.145168, 4.140838, 8.044352], [4.12984, 4.144059, 16.099638], [0.112075, 0.017611, 2.002988], [0.00083, 0.000186, 10.05432], [0.070286, -0.020854, 18.097527], [2.663289, 2.771682, 2.096705], [2.76117, 2.762186, 10.05432], [2.665649, 2.783528, 18.086693], [1.384124, 1.358649, 4.095346], [1.378832, 1.383162, 12.06608], [1.261468, 1.497179, 20.213769], [4.153742, 1.370864, 4.021176], [4.140832, 1.378838, 12.064288], [3.963695, 1.201817, 19.989177], [1.366993, 4.134701, 4.094284], [1.383168, 4.145162, 12.06608], [1.612743, 4.381873, 20.389887], [4.146114, 4.146921, 4.019375], [4.145168, 4.140838, 12.064288], [4.326156, 3.969799, 19.968376], [5.50441, 5.521393, 6.04786], [5.52317, 5.523814, 14.076048], [2.777247, 2.761232, 6.064448], [2.76283, 2.761814, 14.076048], [3.005712, 2.579236, 21.975108], [-0.079431, 0.0095, 0.071989], [-0.0, 0.0, 8.043456], [0.001061, -0.009012, 16.094692], [2.762, 2.762, 8.043456], [2.751873, 2.757631, 16.062859], [0.007142, -0.012887, 4.090278], [0.0, 0.0, 12.065184], [-0.045318, 0.038825, 20.143903], [2.757095, 2.748913, 4.009357], [2.762, 2.762, 12.065184], [2.771536, 2.828253, 20.08035], [2.75433, 5.492569, 2.099916], [2.761977, 5.523997, 10.05432], [2.748419, 5.525447, 18.05386], [0.000472, 2.722457, 2.108782], [2.3e-05, 2.761997, 10.05432], [-0.011939, 2.732436, 18.042811], [2.763722, -0.004908, 6.05476], [2.762023, 3e-06, 14.076048], [-0.001661, 2.756737, 6.054775], [-2.3e-05, 2.762003, 14.076048], [0.031142, 2.88695, 22.149695], [1.271652, 1.457448, 23.731996], [1.029064, 1.62513, 31.102894], [1.028992, 1.627627, 38.610132], [4.038339, 1.082638, 24.299744], [3.926405, 1.04329, 31.933316], [3.926363, 1.04588, 39.432889], [3.836659, 1.020876, 0.069141], [1.705987, 4.507189, 23.689353], [1.597365, 4.48071, 31.112091], [1.59819, 4.479935, 38.621387], [4.485309, 3.996321, 24.440436], [4.494706, 3.89887, 31.942514], [4.490738, 3.901409, 39.443533], [4.539298, 3.816259, 0.090181], [0.597152, 0.199919, 25.844978], [0.59673, 0.217554, 33.311552], [0.602392, 0.219933, 40.778652], [2.186238, 3.004705, 25.997686], [2.164994, 2.979554, 33.495135], [2.15817, 2.979014, 40.981909], [1.186577, 1.728141, 28.183392], [1.164359, 1.71871, 35.694596], [1.151389, 1.712862, 43.15959], [3.817182, 1.164851, 27.314094], [3.791018, 1.13687, 34.864174], [3.781806, 1.133783, 42.346886], [1.749578, 4.393746, 28.204819], [1.73266, 4.38713, 35.703793], [1.730801, 4.397384, 43.154295], [4.384526, 3.808917, 27.367672], [4.359319, 3.80529, 34.873371], [4.366139, 3.790837, 42.349824], [5.124563, 5.515177, 22.069364], [4.92503, 5.311122, 29.743813], [4.926948, 5.306446, 37.256415], [4.940866, 5.319264, 44.637918], [3.374027, 2.542349, 29.558021], [3.358684, 2.544446, 37.072832], [3.304999, 2.574599, 44.532926], [0.109474, -0.021206, 24.038155], [-0.000115, 0.0, 31.522704], [-0.00146, 0.001855, 39.015909], [2.765754, 2.784021, 24.047232], [2.761885, 2.762, 31.522704], [2.760681, 2.762598, 39.022631], [2.782547, 2.819092, 0.026181], [0.015278, 0.012092, 27.776335], [-0.000161, 0.0, 35.283984], [0.011102, -0.012778, 42.712491], [2.783486, 2.781102, 27.775041], [2.761839, 2.762, 35.283984], [2.744107, 2.774786, 42.758468], [2.845346, 5.248898, 25.871468], [2.816826, 5.21452, 33.415635], [2.814113, 5.211417, 40.89708], [5.494306, 2.474162, 25.865743], [5.468898, 2.45252, 33.391053], [5.467021, 2.448984, 40.868572], [2.785293, 0.299724, 22.317234], [2.710222, 0.314202, 29.637946], [2.706852, 0.30948, 37.152333], [2.704738, 0.353895, 44.596347], [0.064196, 3.079324, 29.648712], [0.05478, 3.07148, 37.176915], [0.00251, 3.047525, 44.613631]]}}, "run_times": ["r²SCAN relaxation of a strained layer in the DFT code, 4 runs (20 atoms): 23 to 57 s each on 16 vCPUs (AMD EPYC, Intel Xeon).", "r²SCAN bands and permittivity of a strained layer in the DFT code, 2 runs (20 atoms): 101 to 131 s each on 16 vCPUs (Intel Xeon).", "r²SCAN, HSE06, dielectric-dependent hybrid and spin–orbit levels of a strained layer in the DFT code, 2 runs (20 atoms): 82 to 190 s each on 16 vCPUs (AMD EPYC, Intel Xeon).", "r²SCAN relaxation of the superlattice (120 atoms): 247 s on 16 vCPUs (Intel Xeon)."]}